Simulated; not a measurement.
{"formula": "DyOs2", "space_group": "P6_3/mmc", "property": "surface energy and work function", "of": {"face": "(1 0 -1 1)", "terminations": ["Os, with DyOs at 0.39 Å beneath it as cut", "DyOs, with Dy at 0.69 Å beneath it as cut"]}, "method": {"name": "r²SCAN on a slab", "program": "our DFT code", "known_error": "In our r²SCAN tests, work functions were 0.2 eV too low on average and up to 0.7 (37 faces of 16 crystals), and five elements' mean surface energies within 21% of measurement; compounds' are untested."}, "notes": ["The surface stress is rough: in our test on one face of a metal, it went from 0.8 to 1.9 N/m with the mesh and the thickness.", "The slab's two sides differ, so its energy and stress are their means, and any pair of numbers is in the order of the terminations.", "The slab is bare and stoichiometric. A learned potential (PET-OMat) chose its cut and starting positions, from which r²SCAN relaxed it, with its middle held. A reconstruction may have been missed, and no other thickness was tried.", "The values leave out spin–orbit coupling.", "The remaining notes are on the crystal's structure and ground state.", "Dy is calculated as trivalent, with its 4f electrons held in the core, so their moment and levels are left out. Its PAW file is pslibrary's, regenerated with an added f projector that was set by agreement with VASP.", "The ground state's values with spin–orbit coupling are our DFT code's without it, plus the changes that VASP finds in r²SCAN, since our DFT code can't add it with our PAW files that hold 4f electrons in the core."], "structure": {"cell": {"a": 5.261, "c": 8.897}, "sites": [["Dy", "4f", "1/3", "2/3", 0.0656], ["Os", "2a", 0, 0, 0], ["Os", "6h", 0.8289, 0.6578, 0.25]], "relaxed_in": "r²SCAN", "starting_structure": "a calculated one from the Materials Project", "slab": {"atoms": 36, "thickness_A": 12.2, "surface_cell": {"a": 5.26, "b": 10.34, "gamma": 75.3}}}, "values": {"mean_surface_energy_J_per_m2": 2.34, "work_function_eV": [3.57, 3.0], "mean_tensile_surface_stress_averaged_over_directions_N_per_m": 3.1, "outer_atoms_move_out_from_slab_middle_A": [{"Os": -0.36}, {"Dy": -0.06, "Os": -0.28}]}, "ground_state": {"method": "r²SCAN", "program": "our DFT code", "energy_above_hull_meV_per_atom": 0, "magnetic_order_without_4f_moments": "none"}, "notes_on_the_results": {"notes": ["The cut breaks 32.3 Dy–Os (3.09 to 3.10 Å), 17.1 Os–Os (2.70 to 2.72 Å) and 9.5 Dy–Dy (3.25 to 3.28 Å) bonds per nm², for the two new faces together.", "Another cut of this face gives 2.31 J/m²."]}, "run_times": {"this_property": ["The learned potential PET-OMat, first guess at the structure, which DFT may not use (12 atoms): 12 s on 4 vCPUs (AMD EPYC).", "The learned potential PET-OMat, screening and relaxations of candidate slabs, 4 runs (at most 112 atoms): from 56 s (1 face) to 3.2 min (12 faces) on 16 vCPUs (AMD EPYC), summing to 7.4 min.", "Our DFT code, r²SCAN relaxation in a fixed cell, 5 runs (cell with vacuum): from 36 s (24 atoms, 49 k-points, 6 steps) to 4.3 min (72 atoms, 16 k-points, 10 steps) on 16 vCPUs, summing to 12 min.", "Our DFT code, r²SCAN single point, 10 runs: from 18 s (12 atoms, 968 k-points) to 2.9 min (72 atoms, 36 k-points, cell with vacuum) on 16 vCPUs, summing to 15 min.", "Together these used 9.3 vCPU-hours.", "These runs were for 5 cuts of its faces together."]}}